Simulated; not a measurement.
{"formula": "Tl2InP2S7", "space_group": "C2/m", "property": "spin–orbit splittings at the band edges", "method": {"name": "r²SCAN with spin–orbit coupling", "program": "dft", "known_error": "In our tests on 11 semiconductors with no atom heavier than tellurium, r²SCAN's split-off energies were typically 5% under the measured ones (in Carrier and Wei, arXiv:cond-mat/0403409), while its gaps are usually too narrow, and its spin splittings have had only one test against measurement (Sakano et al., arXiv:1205.3005)."}, "notes": ["The bands, and so the gap, were made self-consistent with spin–orbit coupling, with no atom moved.", "The crystal has an inversion, which with time reversal keeps every level twofold, so no band's spins are split.", "Coordinates of k are in the reciprocal axes of the conventional cell.", "The remaining notes are on the crystal's structure and ground state.", "The gap in r²SCAN+rVV10 is typically 20 to 30% too narrow, by our tests."], "structure": {"cell": {"a": 13.88, "b": 10.687, "c": 8.488, "beta": 109.22}, "sites": [["Tl", "8j", 0.1705, 0.2023, 0.643], ["In", "4g", 0, 0.3106, 0], ["P", "4i", 0.0645, 0, 0.9444], ["P", "4i", 0.3937, 0, 0.6742], ["S", "4i", 0.0064, 0, 0.6958], ["S", "4i", 0.2753, 0, 0.4628], ["S", "4i", 0.3554, 0, 0.8944], ["S", "8j", 0.0216, 0.3391, 0.3074], ["S", "8j", 0.1492, 0.1553, 0.0415]], "relaxed_in": "r²SCAN+rVV10", "starting_structure": "a guess, made by putting other elements into another crystal's structure, and relaxing or resizing it with learned potentials"}, "values": {"r²SCAN_gap_without_the_coupling_eV": 2.09, "r²SCAN_gap_with_the_coupling_eV": 2.06, "valence_top_at": "near k = (0.79, 0, −0.33)", "conduction_bottom_at": "near k = (0.5, 0, 0.1)", "valence_spin_splitting_meV": 0, "valence_spin_splitting_coefficient_α_eV_Å": 0, "conduction_spin_splitting_meV": 0, "conduction_spin_splitting_coefficient_α_eV_Å": 0}, "ground_state": {"method": "r²SCAN+rVV10", "program": "dft", "energy_above_hull_meV_per_atom": 0, "magnetic_order": "none"}, "notes_on_the_results": {"notes": ["Without the coupling, neither edge is a threefold level that lies clear of the other bands, so no split-off energy is given."]}, "run_times": {"this_property": ["r²SCAN single point (24 atoms, 18 k-points): 9 s on 4 vCPUs (AMD EPYC).", "r²SCAN single point (24 atoms, 75 k-points): 18 s on 16 vCPUs (Intel Xeon).", "r²SCAN single point with band energies, 3 runs (24 atoms, 18 k-points): from 11 s (bands at 51 k-points) to 16 s (bands at 70 k-points) on 16 vCPUs (AMD EPYC), summing to 42 s.", "r²SCAN+SOC single point with band energies (24 atoms, 18 k-points, with a search for the band edges over many further k-points): 14 s on 16 vCPUs (AMD EPYC).", "Together these used 20 vCPU-minutes."]}}